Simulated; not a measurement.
{"formula": "KAlMo2O8", "space_group": "P-3m1", "property": "large polarons", "method": {"name": "r²SCAN, by Fröhlich's model and Feynman's solution of it, from the band masses, the Born charges and the vibrations at Γ", "program": "dft", "known_error": "In our tests on six simple semiconductors and halides, the electrons' coupling lay within 20% of the value that follows from measurements in five (listed by Devreese, arXiv:cond-mat/0004497) and was half of it in CuCl (whose measured phonon we took from memory), and holes, edges of d or f bands and compounds of Pb, Bi or Po weren't tested."}, "notes": ["Masses are in electron masses, at the polar phonons' energy from each band edge, and α is the Fröhlich coupling. The model leaves out short-range forces, which can trap a carrier whatever its α.", "The remaining notes are on the crystal's structure and ground state.", "In a wide-gap oxide of Ti, V, Nb, Ta, Mo or W, the gap in r²SCAN is typically 0 to 15% below the measured edge of absorption, by our tests."], "caution": "Some of these results are doubtful; see the notes after them.", "structure": {"cell": {"a": 5.554, "c": 7.024}, "sites": [["K", "1a", 0, 0, 0], ["Al", "1b", 0, 0, 0.5], ["Mo", "2d", "1/3", "2/3", 0.2618], ["O", "2d", "1/3", "2/3", 0.0166], ["O", "6i", 0.158, 0.842, 0.341]], "relaxed_in": "r²SCAN", "starting_structure": "a calculated one from the Materials Project"}, "values": {"electron_frohlich_coupling": 7.26, "electron_polaron_binding_meV": null, "electron_polaron_mass_m_e": null, "hole_frohlich_coupling": 5.26, "hole_polaron_binding_meV": 370, "hole_polaron_mass_m_e": null, "mean_longitudinal_polar_phonon_meV": 64}, "ground_state": {"method": "r²SCAN", "program": "dft", "energy_above_hull_meV_per_atom": 0, "magnetic_order": "none"}, "notes_on_the_results": {"notes": ["ε∞ is 2.96 and ε₀ is 6.62, and 1/ε∞ − 1/ε₀, as a mean over directions, is 0.185. The longitudinal polar modes that screen most lie between 21 and 124 meV. One mean stands for them only roughly.", "Electrons, at Γ: the conductivity mass is 6.0, and α uses ⟨√m⟩² = 6.4, over 2 bands. Summed over the polar modes, α is 7.26, and with a mean phonon of 64 meV the length √(ħ/2mω) is 3.0 Å. The polaron is bound by 548 meV, and its mass is 140. The bands' mixing, which is left out, would make the polaron heavier. By direction and band, the masses run from about 2.3 to 25 or more, so one mass stands for them only roughly. The polaron's binding and mass count as no value, since so strongly coupled a carrier may well trap itself and hop, which a large polaron's model doesn't describe.", "Holes, at Γ: the conductivity mass is 2.9, and α uses ⟨√m⟩² = 3.6. Summed over the polar modes, α is 5.26, and with a mean phonon of 65 meV the length √(ħ/2mω) is 4.0 Å. The polaron is bound by 370 meV, and its mass is 56. With the band's anisotropy, the coupling is taken to add to the polaron's mass as α = 7.37 would in a round band. By direction and band, the masses run from about 1.9 to 22 or more, so one mass stands for them only roughly. The polaron's mass counts as no value, since at so strong a coupling it rises steeply with any error in α, and the carrier may trap itself. Another valley at M, 0.08 eV further from the gap, is left out.", "The lowest vibration at Γ, at 28 cm⁻¹, is too near zero to tell whether the crystal would distort."]}, "run_times": {"this_property": ["r²SCAN DFPT Γ-point phonons, permittivity and Born charges with their ground state (12 atoms, 4×4×4 k-mesh, further k-points of its own for the field's response): 23 s on 16 vCPUs (AMD EPYC).", "r²SCAN single point with band energies, 4 runs (12 atoms, 4×4×4 k-mesh): from 6 s (bands at 6 k-points) to 11 s (bands at 56 k-points) on 4 vCPUs (AMD EPYC), summing to 29 s.", "Together these used 8.1 vCPU-minutes."]}}